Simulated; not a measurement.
{"material": "amorphous SiO₂/largely crystalline HfO₂ with an oxide layer of 50% La and 50% Pa", "family": "dipole layers between amorphous silica and largely crystalline hafnia", "design": {"dopant": "La", "codopant": "Pa", "share": 50}, "added_cations_1e14_per_cm2": {"La": 3.63, "Pa": 3.63}, "method": "Learned potentials made this structure. NEP89 quenched the two films, and PET-MAD relaxed them, and then, with every mass set to 25 u, melted the middle of the stack at 5000 K, held it at 3200 K for 4.5 ps, cooled it to 1400 K in 9 ps and then to 100 K, and relaxed it. r²SCAN at 500 eV (PAW, Γ point, dipole correction) then relaxed it for up to 12 steps, towards 0.12 eV/Å. Atoms tagged 0 stayed where the potentials put them, and those tagged 2 moved as one body. The undoped stacks' and crystalline oxides' values were calculated beforehand in the DFT code, with the same PAW files. A threshold shift is the vacuum step of a blank, which is the same stack with a layer of HfO₂, less this stack's.", "check_against_measurements": "This method missed its check: for six elements, differences between mean shifts were 0.32 V off, where 0.25 was allowed and predicting no change gives 0.44. That supports a large change's direction, and not its size. The other quantities are unchecked. No measured shift was compared for Pa.", "limits": "There is no silicon channel, gate metal or fixed charge, and the layer was put at the interface by hand. The potentials have no explicit long-range electrostatics. PET-MAD's energies favour large dipoles more than r²SCAN's do, so it probably exaggerates differences between layers. The slab's free faces can set its gap. The melt's height is fixed by an assumed volume for each oxide, which the added thickness mostly repeats.", "note": "This is one small glass. Its step scatters from glass to glass by 0.6 to 1.2 V, depending on the layer, so only the mean of many is a prediction. A state's shares are as the DFT code divides it among the atoms, and another division would give other shares.", "zero_of_the_shifts": "The blank only adds HfO₂ to HfO₂, which should shift nothing, yet its vacuum step lies 0.26 ± 0.05 V from that of the stack with no layer, for an unknown cause. So the zero of these shifts is unsure by about that much, and those from the blank were mostly more negative than the measured ones.", "threshold_shift_of_all_cells_V": {"mean": -0.387, "standard_error": 0.07, "cells": 128, "mean_from_the_stack_with_no_layer": -0.122}, "r2SCAN": {"vacuum_step_hafnia_less_silica_eV": -2.009, "slab_gap_eV": 2.176, "highest_filled_state_shares": {"O": 0.95, "Si": 0.03, "Hf": 0.0, "Pa": 0.0, "La": 0.02}, "lowest_empty_state_shares": {"O": 0.11, "Si": 0.0, "Hf": 0.02, "Pa": 0.87, "La": 0.0}, "threshold_shift_V": 0.416, "largest_force_left_eV_per_angstrom": 0.047, "dopants": {"La": {"effective_coordination_number": 4.87, "oxygen_bond_angstrom": 2.404, "share_of_its_oxygens_on_Si": 0.44, "share_of_its_oxygens_on_Hf": 0.44}, "Pa": {"effective_coordination_number": 4.98, "oxygen_bond_angstrom": 2.145, "share_of_its_oxygens_on_Si": 0.25, "share_of_its_oxygens_on_Hf": 0.55}}, "Si_O_Si_bridges": 41, "oxygens_on_one_Si": 14, "O_O_bonds": 0}, "structure_from_the_learned_potentials": {"cell_angstrom": [10.5, 10.5, 30.0], "elements": "O O O Si O O Si O O Si Si Si O O Si Si O Si O Si O Si Si Si O O Si O Si O O O Si Si O O Si O O Si O O Si O O O O O O O O O O Si O Si Si O O Si O O O O O O O O Si O O O O O O O Hf Hf Hf Hf Hf Hf O Hf O Hf O O O O Hf O Hf O O O Hf O O Hf O O O O O O Hf Hf O O O O Hf Hf O O O O O O O O O O Hf O O O O O Hf Hf Hf Hf O Hf O Hf O O O O O Hf Pa O O O O O O O Pa O La O O O O O Pa O La O O Pa La La", "tags": "100100001000001110111101111100100010100001000010111100110001100001110101211222212111111212221122221122111111212121212111212221212211222212121221111111111111111111111111", "positions_angstrom": [[3.957, 9.435, 14.78], [1.394, 6.51, 7.67], [8.62, 4.161, 5.412], [1.792, 3.576, 12.402], [8.257, 10.079, 8.952], [5.277, 7.773, 5.884], [3.845, 8.242, 6.452], [9.301, 0.424, 6.851], [9.711, 6.473, 14.701], [4.896, 7.31, 9.163], [1.675, 0.043, 9.038], [8.517, 4.153, 8.54], [9.757, 8.275, 7.584], [2.667, 0.768, 8.001], [8.409, 10.234, 10.567], [6.97, 2.509, 11.345], [4.129, 0.102, 12.442], [6.628, 7.547, 6.738], [4.256, 5.971, 9.856], [3.354, 1.052, 11.33], [4.15, 1.892, 10.211], [6.269, 8.069, 11.53], [4.367, 3.67, 6.455], [5.004, 9.744, 13.58], [9.803, 9.92, 11.249], [0.221, 3.379, 12.73], [8.012, 5.446, 11.278], [6.903, 4.684, 20.858], [2.022, 5.938, 6.287], [6.277, 7.185, 8.305], [7.421, 9.187, 11.385], [3.202, 4.806, 6.321], [3.911, 0.792, 6.99], [8.727, 9.536, 7.502], [6.467, 2.756, 9.812], [3.847, 7.892, 8.056], [9.13, 7.236, 15.973], [3.892, 2.138, 6.032], [4.679, 3.568, 8.044], [0.535, 7.675, 8.39], [0.061, 2.708, 6.581], [5.829, 2.303, 12.442], [7.195, 4.681, 6.083], [7.486, 8.92, 6.67], [1.434, 8.998, 8.634], [0.747, 5.16, 5.57], [7.265, 5.147, 14.43], [3.81, 9.864, 6.21], [10.482, 7.212, 9.814], [7.954, 1.2, 11.232], [5.194, 8.347, 10.358], [2.477, 2.069, 12.28], [7.202, 4.192, 7.621], [10.064, 4.243, 6.232], [6.845, 6.561, 11.421], [3.26, 5.846, 11.165], [5.148, 2.332, 8.973], [7.341, 6.294, 6.022], [0.371, 0.977, 8.837], [3.464, 5.416, 13.97], [2.296, 0.098, 10.542], [2.702, 7.331, 5.698], [9.688, 4.899, 7.683], [8.979, 2.593, 8.657], [5.714, 4.137, 5.605], [2.278, 4.492, 11.134], [4.178, 5.62, 12.516], [8.304, 5.132, 9.759], [9.943, 1.676, 7.705], [2.419, 7.173, 11.37], [5.21, 1.019, 7.986], [6.307, 10.489, 14.227], [10.045, 0.886, 24.588], [4.891, 9.489, 18.506], [10.218, 1.982, 20.244], [1.296, 3.279, 22.572], [3.048, 4.696, 23.053], [1.296, 2.034, 24.16], [8.301, 7.278, 24.163], [7.435, 5.792, 19.343], [6.548, 4.697, 23.052], [8.43, 2.914, 20.574], [7.836, 6.648, 16.812], [8.297, 8.826, 20.309], [6.483, 2.068, 20.187], [3.126, 7.912, 16.009], [1.474, 2.371, 15.839], [8.307, 8.528, 22.58], [0.793, 0.663, 18.262], [1.297, 5.807, 22.772], [10.048, 9.942, 23.066], [1.299, 8.528, 22.579], [1.22, 0.093, 20.179], [5.09, 7.429, 16.309], [10.051, 8.575, 24.542], [3.047, 8.576, 24.536], [8.297, 2.031, 24.158], [3.045, 3.329, 24.528], [6.677, 7.55, 19.813], [6.14, 5.663, 16.049], [10.046, 3.327, 24.533], [4.796, 0.558, 22.769], [4.22, 1.88, 14.994], [0.988, 8.832, 19.076], [6.58, 9.79, 20.95], [4.054, 6.933, 20.022], [4.839, 8.786, 20.293], [1.167, 3.529, 20.41], [4.799, 5.811, 22.764], [3.093, 9.814, 20.876], [6.544, 3.328, 24.523], [8.814, 8.82, 15.667], [3.045, 9.945, 23.062], [6.358, 2.698, 18.134], [3.052, 6.134, 24.581], [8.605, 9.505, 18.453], [8.299, 0.554, 22.773], [8.155, 3.656, 18.694], [9.974, 9.877, 20.972], [9.781, 0.728, 16.098], [3.046, 0.888, 24.584], [4.458, 3.054, 18.793], [1.295, 0.556, 22.775], [4.794, 3.284, 22.569], [6.546, 9.945, 23.061], [9.88, 4.397, 20.939], [6.548, 6.134, 24.58], [6.53, 1.173, 16.955], [8.303, 3.279, 22.571], [8.299, 5.807, 22.769], [10.375, 9.622, 17.189], [4.377, 2.402, 20.671], [4.795, 2.034, 24.154], [4.8, 7.28, 24.159], [10.048, 6.132, 24.585], [10.048, 4.694, 23.057], [9.201, 6.939, 19.717], [1.299, 7.279, 24.164], [4.536, 4.933, 15.062], [6.55, 8.576, 24.533], [1.576, 5.638, 19.929], [4.798, 8.533, 22.577], [6.544, 0.888, 24.582], [0.574, 6.98, 18.895], [3.549, 5.364, 18.919], [2.466, 1.788, 20.46], [0.527, 9.838, 13.611], [8.133, 2.34, 14.168], [9.62, 4.017, 16.028], [2.703, 6.76, 14.508], [9.256, 5.892, 12.176], [3.288, 4.16, 20.872], [0.053, 2.509, 17.163], [1.415, 3.636, 18.412], [6.541, 9.357, 17.0], [1.682, 9.312, 16.269], [7.699, 3.913, 11.845], [2.346, 4.263, 13.763], [5.545, 8.345, 12.949], [6.438, 3.688, 16.417], [6.046, 2.326, 14.645], [5.771, 5.378, 18.204], [0.383, 7.853, 11.897], [2.457, 6.703, 17.612], [10.314, 7.403, 17.092], [9.175, 4.412, 13.99], [2.14, 0.604, 14.581], [8.99, 0.027, 13.751]]}, "structure_after_r2SCAN": {"cell_angstrom": [10.5, 10.5, 30.0], "elements": "O O O Si O O Si O O Si Si Si O O Si Si O Si O Si O Si Si Si O O Si O Si O O O Si Si O O Si O O Si O O Si O O O O O O O O O O Si O Si Si O O Si O O O O O O O O Si O O O O O O O Hf Hf Hf Hf Hf Hf O Hf O Hf O O O O Hf O Hf O O O Hf O O Hf O O O O O O Hf Hf O O O O Hf Hf O O O O O O O O O O Hf O O O O O Hf Hf Hf Hf O Hf O Hf O O O O O Hf Pa O O O O O O O Pa O La O O O O O Pa O La O O Pa La La", "tags": "100100001000001110111101111100100010100001000010111100110001100001110101211222212111111212221122221122111111212121212111212221212211222212121221111111111111111111111111", "positions_angstrom": [[4.151, 9.453, 14.758], [1.394, 6.51, 7.67], [8.62, 4.161, 5.412], [1.954, 3.535, 12.397], [8.257, 10.079, 8.952], [5.277, 7.773, 5.884], [3.845, 8.242, 6.452], [9.301, 0.424, 6.851], [9.938, 6.529, 14.655], [4.896, 7.31, 9.163], [1.675, 0.043, 9.038], [8.517, 4.153, 8.54], [9.757, 8.275, 7.584], [2.667, 0.768, 8.001], [8.429, 10.238, 10.556], [7.012, 2.525, 11.324], [4.258, 0.069, 12.396], [6.628, 7.547, 6.738], [4.305, 5.936, 9.809], [3.416, 1.001, 11.32], [4.172, 1.88, 10.214], [6.325, 8.047, 11.513], [4.367, 3.67, 6.455], [5.172, 9.761, 13.536], [9.829, 9.945, 11.252], [0.377, 3.381, 12.72], [8.079, 5.438, 11.274], [7.341, 4.844, 20.755], [2.022, 5.938, 6.287], [6.277, 7.185, 8.305], [7.457, 9.177, 11.349], [3.202, 4.806, 6.321], [3.911, 0.792, 6.99], [8.727, 9.536, 7.502], [6.474, 2.767, 9.806], [3.847, 7.892, 8.056], [9.4, 7.307, 15.937], [3.892, 2.138, 6.032], [4.679, 3.568, 8.044], [0.535, 7.675, 8.39], [0.061, 2.708, 6.581], [5.897, 2.341, 12.452], [7.195, 4.681, 6.083], [7.486, 8.92, 6.67], [1.434, 8.998, 8.634], [0.747, 5.16, 5.57], [7.512, 5.249, 14.37], [3.81, 9.864, 6.21], [10.506, 7.21, 9.822], [7.981, 1.205, 11.214], [5.205, 8.317, 10.382], [2.574, 2.008, 12.312], [7.202, 4.192, 7.621], [10.064, 4.243, 6.232], [6.919, 6.551, 11.432], [3.358, 5.793, 11.137], [5.148, 2.332, 8.973], [7.341, 6.294, 6.022], [0.371, 0.977, 8.837], [3.674, 5.388, 13.921], [2.324, 0.079, 10.538], [2.702, 7.331, 5.698], [9.688, 4.899, 7.683], [8.979, 2.593, 8.657], [5.714, 4.137, 5.605], [2.422, 4.416, 11.112], [4.336, 5.589, 12.45], [8.318, 5.148, 9.745], [9.943, 1.676, 7.705], [2.497, 7.095, 11.387], [5.21, 1.019, 7.986], [6.494, 10.51, 14.148], [10.435, 0.983, 24.513], [5.177, 9.61, 18.474], [10.571, 2.154, 20.054], [1.686, 3.376, 22.497], [3.438, 4.794, 22.978], [1.685, 2.131, 24.085], [8.691, 7.376, 24.088], [7.787, 5.926, 19.177], [6.937, 4.795, 22.978], [8.792, 3.085, 20.475], [8.111, 6.686, 16.779], [8.674, 8.915, 20.241], [6.861, 2.204, 20.134], [3.387, 7.909, 15.937], [1.924, 2.475, 15.941], [8.697, 8.625, 22.506], [1.154, 0.707, 18.212], [1.687, 5.904, 22.698], [10.438, 10.04, 22.991], [1.689, 8.626, 22.505], [1.616, 0.149, 20.108], [5.343, 7.465, 16.279], [10.441, 8.672, 24.468], [3.437, 8.674, 24.461], [8.687, 2.129, 24.083], [3.435, 3.426, 24.453], [7.032, 7.698, 19.606], [6.384, 5.712, 15.966], [10.436, 3.425, 24.458], [5.186, 0.656, 22.694], [4.456, 1.786, 15.001], [1.351, 8.882, 19.034], [6.954, 9.858, 20.881], [4.443, 6.97, 19.899], [5.209, 8.827, 20.226], [1.536, 3.626, 20.361], [5.188, 5.908, 22.69], [3.477, 9.879, 20.816], [6.934, 3.425, 24.449], [9.083, 8.897, 15.654], [3.435, 10.042, 22.987], [6.707, 2.802, 18.063], [3.442, 6.231, 24.506], [8.946, 9.642, 18.406], [8.689, 0.652, 22.699], [8.517, 3.782, 18.572], [10.349, 10.001, 20.896], [10.303, 0.807, 15.982], [3.436, 0.986, 24.509], [4.811, 3.12, 18.742], [1.684, 0.654, 22.7], [5.184, 3.382, 22.495], [6.936, 10.043, 22.986], [10.271, 4.52, 20.879], [6.938, 6.232, 24.506], [6.872, 1.25, 16.912], [8.692, 3.376, 22.497], [8.689, 5.905, 22.694], [10.69, 9.691, 17.15], [4.744, 2.47, 20.61], [5.185, 2.131, 24.079], [5.19, 7.378, 24.084], [10.437, 6.23, 24.51], [10.438, 4.791, 22.983], [9.544, 7.034, 19.641], [1.688, 7.377, 24.089], [4.788, 4.932, 14.987], [6.939, 8.674, 24.458], [1.949, 5.729, 19.898], [5.188, 8.63, 22.502], [6.934, 0.985, 24.507], [0.94, 7.041, 18.832], [3.879, 5.392, 18.824], [2.835, 1.858, 20.41], [0.74, 9.872, 13.536], [8.302, 2.399, 14.151], [10.03, 4.004, 15.895], [2.926, 6.722, 14.488], [9.354, 5.87, 12.151], [3.678, 4.242, 20.787], [0.452, 2.595, 17.167], [1.857, 3.763, 18.373], [6.822, 9.412, 16.988], [1.957, 9.29, 16.24], [7.8, 3.9, 11.833], [2.545, 4.236, 13.739], [5.657, 8.324, 12.958], [6.648, 3.741, 16.338], [6.241, 2.316, 14.63], [6.078, 5.421, 18.132], [0.49, 7.868, 11.876], [2.734, 6.718, 17.564], [10.58, 7.456, 17.061], [9.381, 4.46, 13.941], [2.333, 0.615, 14.634], [9.24, 0.132, 13.662]]}, "run_times": ["melt and quench of 2 cells with the learned potential PET-MAD, 64 runs (168 atoms): 1,933 to 6,230 s each on 4 vCPUs (AMD EPYC, Intel Xeon).", "r²SCAN relaxation, 128 runs (168 atoms): 371 to 2,107 s each on 16 vCPUs (AMD EPYC, Intel Xeon).", "HSE06 single point, 4 runs (168 atoms): 621 to 896 s each on 16 vCPUs (AMD EPYC, Intel Xeon)."]}